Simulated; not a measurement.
{"formula": "AgBeCl3", "space_group": "P2_1/c", "property": "effective masses", "method": {"name": "r²SCAN+rVV10 without spin–orbit coupling or phonons, as the bare bands' conductivity masses, averaged over each edge's carriers at 300 K", "program": "The DFT code and BoltzTraP2 26.3.1", "known_error": "We have no test on bands as narrow as its holes', whose masses depend strongly on the functional, and whose real carriers often hop as small polarons, while in our tests the electrons' masses of 12 semiconductors were 8% off HSE06's."}, "notes": ["A carrier's mass is the harmonic mean over directions.", "The distance to the next band is the least at one k-point, among the states within 0.1 eV of the edge.", "Spin–orbit coupling splits a degenerate valence top, and can make the holes' density-of-states mass lighter.", "Coordinates of k are in the reciprocal axes of the conventional cell.", "The remaining notes are on the crystal's structure and ground state.", "r²SCAN+rVV10 puts Cu's and Ag's filled d levels too high, so such a compound's gap is typically 1 to 2 eV too narrow, and can close."], "structure": {"cell": {"a": 6.329, "b": 6.771, "c": 11.264, "beta": 113.25}, "sites": [["Ag", "4e", 0.2101, 0.1153, 0.2456], ["Be", "4e", 0.3743, 0.6001, 0.3889], ["Cl", "4e", 0.1533, 0.6877, 0.8834], ["Cl", "4e", 0.2951, 0.1492, 0.9743], ["Cl", "4e", 0.3756, 0.5377, 0.2186]], "relaxed_in": "r²SCAN+rVV10", "starting_structure": "a calculated one from the Alexandria database"}, "values": {"electron_mass_mₑ": 0.5, "electron_masses_by_direction_mₑ": {"at 11° from a": 0.42, "along b": 0.48, "at 11° from the normal to the ab plane": 0.62}, "electron_density_of_states_mass_mₑ": 0.49, "effective_density_of_conduction_states_at_300_K_per_cm3": 8.6e+18, "conduction_bottom_at": "Γ", "distance_to_the_next_conduction_band_eV": 0.68, "hole_mass_mₑ": 12, "hole_masses_by_direction_mₑ": {"along b": 10, "at 8° from a": 11, "at 8° from the normal to the ab plane": 14}, "hole_density_of_states_mass_mₑ": 11, "effective_density_of_valence_states_at_300_K_per_cm3": 9.3e+20, "valence_top_at": "zone-boundary point k = (0, 0.5, 0)", "distance_to_the_next_valence_band_eV": 0.0}, "ground_state": {"method": "r²SCAN+rVV10", "program": "dft", "energy_above_hull_meV_per_atom": 38, "magnetic_order": "none"}, "notes_on_the_results": {"notes": ["Two bands meet at the valence top, to within 5 meV."]}, "run_times": {"this_property": ["r²SCAN+rVV10 single point with band energies, 5 runs (20 atoms, 24 k-points): from 16 s (bands at 40 k-points) to 40 s (bands at 320 k-points) on 16 vCPUs (Intel Xeon), summing to 2.2 min.", "r²SCAN+rVV10 single point with band energies, 2 runs (20 atoms, 24 k-points): 17 s (bands at 1 k-point) and 19 s (bands at 5 k-points) on 4 vCPUs (Intel Xeon).", "BoltzTraP2, band interpolation and Boltzmann transport (20 atoms, 8 bands, 472 irreducible k-points): 14 s on 4 vCPUs (Intel Xeon).", "Together these used 38 vCPU-minutes."]}}